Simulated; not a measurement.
{"formula": "Sc6IrO12", "space_group": "R-3", "property": "surface energy and band edges", "of": {"face": "(1 0 -1 1)", "termination": "2 O, with Sc at 0.15 Å beneath it as cut"}, "method": {"name": "r²SCAN on a slab, with HSE06 for the band edges that are marked so", "program": "dft", "known_error": "Magnets with a gap are untested, and on ten faces of other crystals ionisation energies were on average 0.8 eV too low in r²SCAN and 0.4 eV off in HSE06, and up to 1.7 and 1.1 too low."}, "notes": ["The slab was started in the crystal's magnetic order, and no other was tried at the face.", "The moments are sizes, for each element's outermost atoms, however deep those lie. Each is within a sphere whose radius is about 0.4 of its atom's shortest bond, so a change in that bond at the face changes the value by that alone.", "The cut breaks 22.0 Sc–O (2.11 to 2.18 Å) bonds per nm², for the two new faces together.", "The slab's atoms weren't shaken in DFT, so any distortion that orders the orbitals at the face may have been missed. In our tests with a U on six faces whose ions have a choice of orbitals, shaking lowered two surface energies, by 12 and 23%.", "The slab is bare and stoichiometric. A learned potential (PET-OMat) chose its cut and starting positions, from which r²SCAN relaxed it, with its middle held. A reconstruction may have been missed.", "The remaining notes are on the crystal's structure and ground state.", "With spin–orbit coupling a gap in r²SCAN is usually too narrow, so it needn't be nearer the real one than the gap without.", "The magnetic orders were compared without spin–orbit coupling, which is strong on Ir, and can change which is lowest.", "r²SCAN can choose the wrong magnetic order, or give one to a crystal that really has none."], "caution": "The crystal's structure or ground state is in some doubt; see the notes after the results.", "values": {"surface_energy_J_per_m2": 1.48, "ionisation_energy_eV": 6.52, "electron_affinity_eV": 5.57, "ionisation_energy_hse06_eV": 7.55, "electron_affinity_hse06_eV": 5.44, "gap_at_face_eV": 0.95, "tensile_surface_stress_averaged_over_directions_N_per_m": -1.8, "outer_atoms_move_out_from_slab_middle_A": {"O": -0.06}, "moment_within_spheres_of_topmost_atoms_μB": {"Ir": 1.1}, "their_moment_within_spheres_in_the_crystal_μB": {"Ir": 1.18}}, "structure": {"cell": {"a": 9.237, "c": 8.721}, "sites": [["Sc", "18f", 0.0343, 0.2498, 0.64], ["Ir", "3a", 0, 0, 0], ["O", "18f", 0.0271, 0.188, 0.8816], ["O", "18f", 0.0252, 0.2177, 0.3953]], "relaxed_in": "r²SCAN", "starting_structure": "a calculated one from the Alexandria database", "slab": {"atoms": 76, "thickness_A": 23.6, "surface_cell": {"a": 6.07, "b": 6.07, "gamma": 81.0}}}, "ground_state": {"method": "r²SCAN", "program": "dft", "energy_above_hull_meV_per_atom": 4, "magnetic_order": "antiferromagnetic"}, "notes_on_the_results": {"notes": ["The values leave out spin–orbit coupling, which takes the crystal's gap from 0.95 to 0.77 eV, and can move both band edges.", "The remaining notes are on the crystal's structure and ground state.", "The ground state's band edges weren't searched for again with spin–orbit coupling, so its gap with that may be too wide.", "Without a U, the gap in r²SCAN of a compound with moments on an open d shell can be several times too narrow."]}, "run_times": {"this_property": ["The learned potential PET-OMat, first guess at the structure, which DFT may not use (38 atoms): 7 s on 4 vCPUs (AMD EPYC).", "The learned potential PET-OMat, screening and relaxations of candidate slabs, 5 runs: from 12 s (at most 96 atoms) to 15 min (at most 200 atoms, 9 faces) on 16 vCPUs (AMD EPYC), summing to 27 min.", "r²SCAN relaxation in a fixed cell, 6 runs (spin-polarised, cell with vacuum): from 62 s (38 atoms, 16 k-points, 6 steps) to 10 min (228 atoms, 6 k-points, 6 steps) on 16 vCPUs (AMD EPYC), summing to 28 min.", "r²SCAN single point, 11 runs (spin-polarised): from 24 s (38 atoms, 75 k-points) to 7.9 min (228 atoms, 8 k-points, cell with vacuum) on 16 vCPUs (AMD EPYC), summing to 26 min.", "r²SCAN single point with band energies, 5 runs (spin-polarised): from 13 s (38 atoms, 18 k-points, bands at 1 k-point) to 13 min (228 atoms, 8 k-points, bands at 14 k-points, cell with vacuum) on 16 vCPUs (AMD EPYC), summing to 25 min.", "HSE06 single point with band energies (38 atoms, 18 k-points, bands at 8 k-points, spin-polarised): 1.8 min on 16 vCPUs (AMD EPYC).", "HSE06 single point (38 atoms, 9 k-points, spin-polarised, cell with vacuum): 23 min on 16 vCPUs (AMD EPYC).", "HSE06 single point (114 atoms, 6 k-points, spin-polarised, cell with vacuum): 4.7 h on 32 vCPUs (Intel Xeon).", "Together these used 185 vCPU-hours.", "These runs were for 3 cuts of its faces together."]}}